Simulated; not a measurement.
{"material": "amorphous Ta₅₇Al₄₃ oxide", "nominal_atomic_percent": {"Al": 14.01, "O": 67.43, "Ta": 18.57}, "how_its_cells_were_made": "The learned potential PET-MAD-S 1.6 cooled 6 melts of about 98 atoms (starting temperature 3800 to 4300 K) at 85 to 94 K/ps, with its pressure corrected to DFT's, to 45% of their starting temperature, and then to 300 K in a few ps. VASP, in r²SCAN+rVV10 without spin, then relaxed each glass's atoms and volume at 0 K. Springs kept the hot anions from pairing. So fast a quench leaves more disorder than a real glass has, and the composition may really crystallise or unmix.", "cell": "Number 1 of 6. One cell's values scatter about the glass's.", "atoms_in_the_cell": {"Al": 14, "O": 66, "Ta": 18}, "structure": {"method": "A learned potential's quench, last relaxed in r²SCAN+rVV10 by our DFT code.", "cubic_cell_side_angstrom": 10.89, "positions_angstrom": {"Al": [[4.93, 6.43, 5.69], [1.55, 5.96, 2.0], [0.71, 1.71, 3.58], [3.61, 3.96, 5.93], [1.97, 6.72, 5.33], [9.62, 2.62, 5.42], [9.3, 5.87, 5.76], [7.84, 6.15, 10.84], [7.23, 0.26, 4.17], [3.98, 4.02, 10.26], [10.71, 6.87, 3.81], [9.88, 10.48, 10.12], [10.17, 3.14, 8.12], [4.77, 2.05, 7.48]], "O": [[6.8, 7.1, 1.12], [5.02, 3.39, 8.92], [8.55, 5.58, 1.51], [6.71, 7.0, 9.62], [4.12, 1.61, 2.66], [5.82, 3.0, 3.52], [10.77, 1.03, 5.26], [0.15, 6.17, 5.46], [10.37, 3.05, 3.75], [4.12, 7.53, 4.63], [4.25, 0.75, 8.63], [4.29, 8.01, 1.69], [2.83, 4.82, 1.8], [9.28, 6.67, 10.0], [10.68, 0.29, 2.95], [8.73, 0.4, 9.11], [4.8, 10.8, 0.61], [10.73, 3.67, 0.66], [5.63, 7.26, 7.02], [2.99, 2.75, 7.07], [6.48, 7.94, 3.5], [5.45, 5.39, 2.48], [7.89, 4.34, 3.36], [1.69, 10.85, 7.04], [1.17, 6.5, 0.37], [0.8, 7.15, 8.3], [2.56, 9.29, 8.86], [10.65, 8.63, 3.92], [6.57, 1.71, 7.83], [6.3, 5.61, 4.86], [8.65, 4.19, 5.8], [4.76, 3.14, 0.78], [7.03, 0.74, 2.34], [4.64, 1.08, 5.92], [0.04, 4.55, 8.89], [7.84, 1.94, 4.77], [3.19, 9.91, 3.76], [2.4, 3.33, 10.29], [1.72, 6.85, 3.54], [3.37, 3.83, 4.23], [7.24, 9.5, 7.9], [8.85, 6.61, 4.14], [8.52, 6.78, 7.04], [10.83, 5.5, 2.62], [0.14, 3.27, 6.44], [8.56, 3.42, 8.81], [5.35, 3.59, 6.25], [9.2, 1.81, 7.02], [4.77, 8.77, 9.98], [5.6, 10.42, 4.05], [6.81, 1.73, 10.74], [3.32, 5.67, 6.09], [1.52, 2.13, 2.03], [0.56, 1.92, 8.6], [10.81, 9.43, 9.19], [2.27, 0.57, 10.68], [8.82, 2.31, 1.69], [2.15, 1.56, 4.69], [10.35, 9.48, 6.51], [1.93, 8.19, 6.22], [8.13, 10.52, 5.68], [6.95, 4.62, 10.56], [8.53, 10.2, 3.39], [8.85, 9.96, 0.58], [4.21, 5.78, 10.41], [10.51, 0.89, 0.28]], "Ta": [[0.15, 6.18, 9.7], [1.17, 2.17, 0.23], [7.95, 0.46, 7.49], [6.91, 3.13, 9.51], [7.22, 6.21, 2.97], [5.6, 1.37, 1.3], [9.6, 4.0, 2.14], [1.04, 9.02, 7.65], [4.25, 3.95, 2.59], [3.81, 0.7, 4.32], [7.16, 7.67, 7.91], [3.61, 10.45, 9.83], [9.99, 10.11, 4.76], [4.74, 8.71, 3.39], [1.33, 1.73, 6.85], [6.85, 3.64, 4.92], [5.12, 7.29, 0.09], [9.1, 0.42, 1.81]]}}, "density": {"method": "The volume that VASP's r²SCAN+rVV10 gave after the learned potential's quench.", "known_error": "It was 4% from the measured density (root mean square) in 45 oxide glasses and dense films.", "g_per_cm3": 6.03}, "thermal_conductivity": {"method": "Calculated by the harmonic theory of Allen and Feldman, in r²SCAN+rVV10 without spin, by our plane-wave PAW DFT code. That relaxed the cell's atoms again at its volume, to 0.003 eV/Å, and found its force constants by perturbation theory, at 500 eV and Γ. They were interpolated to 4×4×4 wavevectors, with the long-ranged forces of the Born charges. A mode's diffusivity sums its couplings to the others by the heat flux, and we gave that sum's delta function a Gaussian's standard deviation of 1.3 meV, which is four spacings of the lower half of the modes. The modes have Bose–Einstein statistics, and the structure is frozen at every temperature. Anharmonicity, the long free paths of sound waves, any electrons' heat and a film's interfaces are left out.", "known_error": "It usually reads low, and it failed its check on films. For about 55 bulk oxide glasses at room temperature, it gave a median 0.8 of the measured value, and 0.65 to 1.1 for eight in ten. About a quarter of those were measured as diffusivities, which we multiplied by our own heat capacities. For 19 oxide and nitride films the median was 0.8 too, but that range was 0.5 to 1.6, and it predicted the changes between one laboratory's films no better than assuming none. In–Zn and In–Ga–Zn oxides read 0.45 to 0.75, and no oxide of Hf or Zr could be checked. Other temperatures are nearly unchecked, and the cold values can be much lower still, as Si₃N₄'s was at 100 K.", "at_300_k_w_per_m_k": 0.702, "along_x_y_and_z_at_300_k_w_per_m_k": [0.72, 0.657, 0.729], "by_temperature_w_per_m_k": {"100 K": 0.341, "150 K": 0.473, "200 K": 0.572, "250 K": 0.646, "300 K": 0.702, "400 K": 0.776, "500 K": 0.821, "600 K": 0.849}}, "dielectric_response": {"method": "Perturbation theory in r²SCAN+rVV10 by our DFT code, on a shifted 2×2×2 mesh, with the ions' part from the harmonic modes at Γ. One soft mode can dominate that part in a cell.", "known_error": "These weren't themselves checked against measurements. In 356 oxide cells both constants were a median 2% above those of a method in VASP, whose static constant erred by about 25% against measured oxides. That one was 1.6 to 1.8 times too high for five of nine films with much La or Zr, and only 0.4 to 0.6 of the four highest measured constants, those of Nb₂O₅, SrTa₂O₆, LaLuO₃ and a bismuth borate.", "electronic_dielectric_constant": 3.56, "static_dielectric_constant": 12.0, "mean_born_charges_e": {"Al": 3.19, "O": -2.15, "Ta": 5.4}}, "run_times": ["r²SCAN+rVV10 relaxation, perturbation theory with a field and Allen–Feldman sums in our DFT code (98 atoms): 455 s on 16 vCPUs (AMD EPYC)."]}